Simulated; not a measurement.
{"formula": "ScI3", "space_group": "R-3", "property": "point defect", "of": {"defect": "Mg on Sc's site"}, "method": {"name": "HSE06 supercell at one k-point, with the atoms held where r²SCAN+rVV10 left them after a search in PBEsol, and corrected for its size", "program": "VASP 6.6.1, with our DFT code for the band gap and the permittivities, and pydefect 0.10.1 for the correction", "known_error": "Only two deep acceptors' levels were checked, which were 0.06 and 0.13 eV deeper than measured; it binds localised holes less deeply than our study in r²SCAN, by up to 2 eV in the widest gaps."}, "notes": ["Charges from +1 to −1 were calculated, in a supercell of 48 atoms whose images lie 12.9 Å apart. There, at one mean-value k-point, away from Γ, VASP relaxed eight defect structures with PBEsol, and then, with r²SCAN+rVV10, the best at each charge that the defect held. A relaxation stops, often at its first step in the second functional, once it is predicted to gain under 4 meV more in the first or 8 meV in the second, and that gain is counted. One that runs out of steps may have up to 50 meV left. The size correction (after Kumagai and Oba) uses a static permittivity of 5.0 to 10.1 by axis.", "Only the nearest neighbours are listed, so longer bonds may be left out.", "The remaining notes are on the crystal's structure and ground state.", "The gap of a halide in r²SCAN+rVV10 is typically 25 to 35% too narrow, by our tests.", "With spin–orbit coupling a gap in r²SCAN+rVV10 is usually too narrow, so it needn't be nearer the real one than the gap without."], "caution": "Some of these results are doubtful; see the notes after them.", "structure": {"cell": {"a": 7.173, "c": 20.402}, "sites": [["Sc", "6c", 0, 0, 0.1664], ["I", "18f", 0.0007, 0.3459, 0.4182]], "relaxed_in": "r²SCAN+rVV10", "starting_structure": "a calculated one from the Materials Cloud three-dimensional crystals database, as copied in the data set Massive Atomic Diversity"}, "values": {"host_band_gap_eV": 3.04, "stable_charges": [0, -1], "further_charges_may_be_stable": true, "transition_levels": [{"charges": "0/-1", "above_valence_band_eV": null, "below_conduction_band_eV": null}]}, "ground_state": {"method": "r²SCAN+rVV10", "program": "our DFT code", "energy_above_hull_meV_per_atom": 0, "magnetic_order": "none"}, "notes_on_the_results": {"notes": ["VASP then ran HSE06 on three of the defect's structures and on the perfect cell, with the atoms held. Those are the states that were stable in r²SCAN or might become so, and the hybrid hasn't tested any other charge. The valence-band top is the perfect cell's highest level, moved by r²SCAN's step from its k-point to the true top, and the gap of 3.0 eV is HSE06's by our DFT code. These values leave out spin–orbit coupling, which narrows the ground state's gap by 0.35 eV.", "As the Fermi level rises through the gap, the defect's charge goes from 0 to −1. (0/−1) isn't settled: at a charge of 0, the study in r²SCAN, with self-interaction taken out, traps its hole, and the hybrid binds it less than that study does, and by under 0.6 eV if at all, on a structure from that study. It isn't known whether the defect can turn positive.", "Counting from the valence-band top, the study from r²SCAN+rVV10's energies, in the same gap, has (0/−1) at 0.66 eV. That study's energy at a charge of 0 isn't plain r²SCAN's, whose self-interaction tends to spread a carrier. The trapped hole's energy is taken from its orbital, as calculated in the same structure without that carrier.", "At a charge of −1, it has 6 I at 2.90 Å, where Sc had 6 I at 2.88 Å.", "With self-interaction taken out, the study in r²SCAN traps a hole 0.66 eV from the valence-band top, at a charge of 0. Methods can differ by half an eV or more on such a carrier, even on one structure.", "These further numbers aren't settled. A state at a charge of 0 isn't counted, since a carrier is bound less than in r²SCAN with its self-interaction taken out. If it is counted, then by HSE06's own states, at 0 and −1, (0/−1) lies 0.30 eV above the valence-band top.", "No starting structure put a second hole into the first one's distortion, so a state with two may lie lower than any here, which would deepen its level or add one.", "HSE06 often makes so wide a gap too narrow, by a few tenths of an eV or, in the widest, by over 2 eV, so levels may lie further from one edge or both than is given, and one just inside the true gap may be missed."]}, "run_times": {"this_property": ["Our DFT code, r²SCAN single point, 2 runs (8 atoms): 8 s (50 k-points) and 11 s (162 k-points) on 4 vCPUs (AMD EPYC).", "Our DFT code, r²SCAN single point with band energies, 3 runs (8 atoms, 50 k-points): from 12 s (bands at 19 k-points) to 16 s (bands at 41 k-points) on 4 vCPUs (AMD EPYC), summing to 41 s.", "Our DFT code, HSE06 single point with band energies (8 atoms, 50 k-points, bands at 3 k-points): 2.4 min on 16 vCPUs (Intel Xeon).", "Our DFT code, r²SCAN single point with band energies (8 atoms, 4×4×4 k-mesh, bands at 4 k-points): 8 s on 4 vCPUs (Intel Xeon).", "Our DFT code, r²SCAN DFPT Γ-point phonons, permittivity and Born charges with their ground state (8 atoms, 4×4×4 k-mesh, further k-points of its own for the field's response): 45 s on 16 vCPUs (Intel Xeon).", "pydefect, finite-size charge corrections, 13 runs: 1 to 4 s each on 4 vCPUs (AMD EPYC), summing to 36 s.", "Its runs, timed or not, include those on the perfect crystal, and the semilocal search for the defect's structures."]}}